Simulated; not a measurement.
{"layers_of": "CHC", "formula": "C2H", "series": "Only the coverage changes.", "face": "HfSi(210)", "about": "Part of a network of reactions for the thermal atomic layer deposition of HfSi on itself. The slab was cut from the crystal at rev-vdW-DF2's lattice (a = 6.878, b = 3.778, c = 5.234 Å), and is 6.0 Å thick, with its lowest 42% of atoms held and Si outermost. In rev-vdW-DF2 it had the lowest surface energy of 39 endings of 9 low-index faces that aren't polar, each in its smallest cell, at chemical potentials midway between those of the film's equilibria with its two neighbouring solids. In rev-vdW-DF2's tests of this slab with Cl, CO and an adatom, a finer k-mesh than the energies' moved an energy of adsorption by up to 0.004 eV (0.2%), a wider cell (where the site was the same) by 0.009 eV (0.5%), and more held layers by 0.07 eV (4.1%), where the percentages are of those energies' mean size.", "method": "Plane-wave PAW DFT in our DFT code. rev-vdW-DF2 made the structures and vibrations, from starts that learned potentials proposed, and r²SCAN+rVV10, optB88-vdW and RPBE are single points on those structures. optB88-vdW is close kin to rev-vdW-DF2, so their agreement shows little. RPBE has no dispersion, so it binds large fragments too weakly, to the slab and to each other. A star marks what is adsorbed. Energies are electronic, with no zero-point energy unless they say so. PET-MAD ran with D3 dispersion. The slab is Hf24Si24, with its lowest 20 atoms held, in a cell of 1.07 nm² by 22.5 Å, with a dipole correction. Its k-mesh is 2×2 shifted for structures and 3×3 for energies, which are extrapolated from a Gaussian smearing of 0.2 eV. Each energy had a search for lower electronic states. rev-vdW-DF2's also tested for a magnet, and the other methods have spin only where it found one. Each layer is the lowest that was found with every copy whole and touching the slab, and with no atom of the slab over about 1.8 Å from its site. It has to repeat with the cell, so an order that doesn't fit is missed. Copies may not come within bonding distance, of about 1.25 single bonds, except by metal, Si or B atoms, or as bare P. Nothing here tests a layer against breaking up, or against a compound of the film.", "known_errors": ["Against 9 binding energies of H, O and small molecules on Ru, Rh and Ir, derived from measurements, the mean absolute error was 0.33 eV (29% of the mean size) in rev-vdW-DF2, 0.49 (43%) in r²SCAN+rVV10, 0.33 (29%) in optB88-vdW and 0.29 (25%) in RPBE. In rev-vdW-DF2, all of them were too strong. RPBE's error is mostly that of NH₃ and two alkanes, which it binds too weakly or not at all. In rev-vdW-DF2, 7 differences between them of over 0.2 eV (0.61 on average) were 25% off, and 100% had the right sign. So rev-vdW-DF2 missed our pass mark (0.2 eV and 25%, with differences under 50% off and 85% right in sign). Trends between faces are barely tested. No measured case had a halogen, a precursor or a large ligand, or was on Mo or a compound.", "Against the 7 densest layers seen in vacuum on Ru and Rh, the mean absolute error was 0.10 of a layer (17% of the mean size) in rev-vdW-DF2, 0.14 (23%) in r²SCAN+rVV10, 0.10 (17%) in optB88-vdW and 0.08 (14%) in RPBE. Ours end where one more molecule binds by under 30 kT, partly at assumed temperatures, and Cl's and Br's were 56% and 31% too dense in rev-vdW-DF2, though slow sticking may limit the measured ones. Against 2 measured falls of binding with coverage on Ru, the mean absolute error was 0.18 eV (41% of the mean size) in rev-vdW-DF2, 0.15 (34%) in r²SCAN+rVV10, 0.18 (40%) in optB88-vdW and 0.07 (16%) in RPBE. So rev-vdW-DF2 met our pass mark (20% in the layers, and 0.2 eV and 50% in the falls). No measured case was of a large ligand, or on Mo or a compound.", "For 42 random fragments and faces, a search twice as long from another seed differed by 0.010 eV a copy on average over 216 counts (4% of their mean change with coverage), and 0.24 at worst, where no atom of the slab had moved by over 0.8 Å. Where one had, it was 0.037 eV a copy on average over 69 counts (11% of their mean change with coverage), and 0.23 at worst.", "In 54 random cases with no spin in the narrower cells, VASP's r²SCAN+rVV10 gave the changes in a copy's mean energy with coverage within 0.011 eV of this program's on average (2.4% of their mean size), and 0.05 eV at worst."], "search": "At each count the learned potential PET-MAD began 80 to 112 relaxations, of ordered and random arrangements and of changes to the lowest. Another learned potential also ranked the lowest, with short anneals. DFT relaxed up to 5 of each count, and a lower one may exist.", "reaction": "2 CH4(g) → CHC* + 3.5 H2(g)", "how_to_read": "A further copy's energy is the mean for those added since the row before. Structures have z from the clean slab's highest atom. Distances between copies leave out H. Only the last listed copy vibrates, with everything else still, and it needn't be a typical one.", "clean_face_in_rev-vdW-DF2": {"sides_Å": [[11.48, 0.0], [-4.77, 9.32]], "repeats_of_its_smallest_cell": 2, "work_function_eV": 4.4, "highest_atoms_Å": "Si 4.94 3.32 -0.71; Si 2.56 7.98 -0.71; Si -0.15 2.08 -0.71; Si -2.54 6.73 -0.71; Hf 2.24 3.33 -0.88; Hf -0.15 7.99 -0.88; Hf 7.37 4.53 -0.87; Hf 4.98 9.19 -0.87; Hf 4.35 5.90 -0.44; Hf 6.74 1.24 -0.44; Hf -0.80 4.75 -0.43; Hf 1.59 0.09 -0.43; Si 1.60 5.85 -0.01; Si 3.99 1.19 -0.01; Si 6.65 7.20 0.00; Si 9.04 2.55 0.00"}, "layers": [{"copies": 1, "per_nm²": 0.9, "each_further_copy_eV": {"rev-vdW-DF2": 2.87, "r²SCAN+rVV10": 3.16, "optB88-vdW": 2.89, "RPBE": 3.58, "range": "0.71 eV, 23% of their mean size (0.29 eV without RPBE)", "signs": "agree"}, "in_rev-vdW-DF2": {"copies_by_their_bonds": {"C to 2 Hf and 1 Si (×2)": 1}, "bonds_to_the_slab_Å": {"C–Hf": "2.13 to 2.52", "C–Si": "1.96"}, "mean_bader_charge_e": -2.01, "work_function_eV": 4.4, "largest_move_of_a_slab_atom_Å": 0.32, "the_last_copy's_wavenumbers_cm-1": "291 340 419 479 528 670 930 1155 2932", "structure_Å": "C 6.58 8.63 0.87; C 5.45 7.78 1.02; H 5.01 7.50 2.00"}}, {"copies": 2, "per_nm²": 1.9, "each_further_copy_eV": {"rev-vdW-DF2": 2.9, "r²SCAN+rVV10": 3.19, "optB88-vdW": 2.92, "RPBE": 3.6, "range": "0.70 eV, 22% of their mean size (0.29 eV without RPBE)", "signs": "agree"}, "mean_of_all_copies_eV": {"rev-vdW-DF2": 2.89, "r²SCAN+rVV10": 3.17, "optB88-vdW": 2.91, "RPBE": 3.59}, "in_rev-vdW-DF2": {"copies_by_their_bonds": {"C to 2 Hf and 1 Si (×2)": 2}, "bonds_to_the_slab_Å": {"C–Hf": "2.13 to 2.58", "C–Si": "1.96 to 1.97"}, "to_the_nearest_other_copy_Å": "3.93", "mean_bader_charge_e": -2.0, "work_function_eV": 4.38, "largest_move_of_a_slab_atom_Å": 0.33, "the_last_copy's_wavenumbers_cm-1": "285 321 418 473 525 675 937 1173 2966", "structure_Å": "C 0.37 9.64 0.88; C -0.98 9.20 1.04; H -1.45 9.01 2.02; C 9.00 3.97 0.89; C 7.87 3.14 1.06; H 7.44 2.86 2.03"}}, {"copies": 3, "per_nm²": 2.8, "each_further_copy_eV": {"rev-vdW-DF2": 2.86, "r²SCAN+rVV10": 3.19, "optB88-vdW": 2.83, "RPBE": 3.57, "range": "0.74 eV, 24% of their mean size (0.36 eV without RPBE)", "signs": "agree"}, "mean_of_all_copies_eV": {"rev-vdW-DF2": 2.88, "r²SCAN+rVV10": 3.18, "optB88-vdW": 2.88, "RPBE": 3.58}, "in_rev-vdW-DF2": {"copies_by_their_bonds": {"C to 2 Hf and 1 Si (×2)": 2, "C to 1 Hf and 1 Si; C to 2 Hf and 1 Si": 1}, "bonds_to_the_slab_Å": {"C–Hf": "2.11 to 2.56", "C–Si": "1.86 to 2.15"}, "to_the_nearest_other_copy_Å": "3.21 to 3.96", "mean_bader_charge_e": -2.01, "work_function_eV": 4.45, "largest_move_of_a_slab_atom_Å": 0.39, "the_last_copy_is_bonded": "C to 2 Hf and 1 Si (×2)", "the_last_copy's_wavenumbers_cm-1": "288 323 423 474 522 680 943 1164 2951", "structure_Å": "C 8.99 5.42 0.75; C 7.77 5.75 1.30; H 7.42 5.39 2.27; C 6.52 8.71 0.84; C 5.35 7.83 1.01; H 4.86 7.73 2.00; C 0.30 9.67 0.88; C -1.04 9.23 1.04; H -1.52 9.06 2.02"}}, {"copies": 4, "per_nm²": 3.7, "each_further_copy_eV": {"rev-vdW-DF2": 2.98, "r²SCAN+rVV10": 3.27, "optB88-vdW": 2.99, "RPBE": 3.68, "range": "0.70 eV, 22% of their mean size (0.29 eV without RPBE)", "signs": "agree"}, "mean_of_all_copies_eV": {"rev-vdW-DF2": 2.9, "r²SCAN+rVV10": 3.2, "optB88-vdW": 2.91, "RPBE": 3.61}, "in_rev-vdW-DF2": {"copies_by_their_bonds": {"C to 2 Hf and 1 Si (×2)": 3, "C to 1 Hf and 1 Si; C to 2 Hf and 1 Si": 1}, "bonds_to_the_slab_Å": {"C–Hf": "2.12 to 2.55", "C–Si": "1.87 to 2.15"}, "to_the_nearest_other_copy_Å": "3.23 to 3.94", "mean_bader_charge_e": -2.0, "work_function_eV": 4.45, "largest_move_of_a_slab_atom_Å": 0.41, "the_last_copy_is_bonded": "C to 2 Hf and 1 Si (×2)", "the_last_copy's_wavenumbers_cm-1": "291 318 419 470 523 675 940 1164 2952", "structure_Å": "C 9.02 5.41 0.76; C 7.80 5.72 1.30; H 7.44 5.36 2.28; C 6.54 8.70 0.85; C 5.36 7.83 1.03; H 4.89 7.74 2.02; C 2.72 5.06 0.91; C 1.37 4.62 1.06; H 0.88 4.46 2.03; C 0.29 9.71 0.90; C -1.05 9.28 1.06; H -1.53 9.11 2.04"}}, {"copies": 5, "per_nm²": 4.7, "each_further_copy_eV": {"rev-vdW-DF2": 3.64, "r²SCAN+rVV10": 3.91, "optB88-vdW": 3.63, "RPBE": 4.52, "range": "0.89 eV, 23% of their mean size (0.28 eV without RPBE)", "signs": "agree"}, "mean_of_all_copies_eV": {"rev-vdW-DF2": 3.05, "r²SCAN+rVV10": 3.34, "optB88-vdW": 3.05, "RPBE": 3.79}, "in_rev-vdW-DF2": {"copies_by_their_bonds": {"C to 2 Hf and 1 Si (×2)": 3, "C to 1 Hf and 1 Si; C to 2 Hf and 1 Si": 2}, "bonds_to_the_slab_Å": {"C–Hf": "2.11 to 2.73", "C–Si": "1.85 to 2.15"}, "to_the_nearest_other_copy_Å": "3.19 to 3.26", "mean_bader_charge_e": -2.03, "work_function_eV": 4.44, "largest_move_of_a_slab_atom_Å": 0.48, "the_last_copy_is_bonded": "C to 2 Hf and 1 Si (×2)", "the_last_copy's_wavenumbers_cm-1": "227 409 425 516 585 730 939 1083 3006", "structure_Å": "C 7.60 2.94 0.81; C 8.72 3.89 0.96; H 9.00 4.30 1.94; C 11.41 0.71 0.77; C 10.17 0.99 1.29; H 9.80 0.65 2.26; C 3.96 4.19 0.71; C 3.46 3.04 1.29; H 2.96 3.01 2.27; C 0.27 9.55 0.81; C -1.12 9.13 1.03; H -1.44 8.76 2.02; C 0.18 6.23 0.75; C 0.75 4.93 1.02; H 1.16 4.62 1.99"}}, {"copies": 6, "per_nm²": 5.6, "each_further_copy_eV": {"rev-vdW-DF2": 3.46, "r²SCAN+rVV10": 4.02, "optB88-vdW": 3.41, "RPBE": 4.21, "range": "0.80 eV, 21% of their mean size (0.61 eV without RPBE)", "signs": "agree"}, "mean_of_all_copies_eV": {"rev-vdW-DF2": 3.12, "r²SCAN+rVV10": 3.46, "optB88-vdW": 3.11, "RPBE": 3.86}, "in_rev-vdW-DF2": {"copies_by_their_bonds": {"C to 1 Hf and 1 Si; C to 2 Hf and 1 Si": 3, "C to 2 Hf and 1 Si (×2)": 2, "C to 1 Hf; C to 2 Hf": 1}, "bonds_to_the_slab_Å": {"C–Hf": "2.10 to 2.54", "C–Si": "1.83 to 2.19"}, "to_the_nearest_other_copy_Å": "2.85 to 3.18", "mean_bader_charge_e": -1.7, "work_function_eV": 4.25, "largest_move_of_a_slab_atom_Å": 0.4, "the_last_copy_is_bonded": "C to 1 Hf and 1 Si; C to 2 Hf and 1 Si", "the_last_copy's_wavenumbers_cm-1": "233 343 448 451 587 696 1053 1297 2985", "structure_Å": "C 3.91 4.08 0.77; C 3.50 2.91 1.34; H 3.04 2.83 2.33; C 11.28 0.92 0.65; C 10.08 1.34 1.17; H 9.75 1.07 2.19; C 0.79 3.76 1.05; C -0.07 4.05 1.92; H -0.63 4.11 2.84; C 4.95 7.52 0.92; C 3.69 7.99 0.82; H 2.91 8.06 1.59; C 0.24 9.47 0.85; C -1.16 9.06 0.99; H -1.58 8.74 1.97; C 8.85 5.57 0.69; C 7.65 5.97 1.25; H 7.32 5.67 2.25"}}, {"copies": 7, "per_nm²": 6.5, "each_further_copy_eV": {"rev-vdW-DF2": 3.41, "r²SCAN+rVV10": 3.72, "optB88-vdW": 3.38, "RPBE": 4.29, "range": "0.91 eV, 25% of their mean size (0.34 eV without RPBE)", "signs": "agree"}, "mean_of_all_copies_eV": {"rev-vdW-DF2": 3.16, "r²SCAN+rVV10": 3.49, "optB88-vdW": 3.15, "RPBE": 3.92}, "in_rev-vdW-DF2": {"copies_by_their_bonds": {"C to 1 Hf and 1 Si; C to 2 Hf and 1 Si": 3, "C to 2 Hf and 1 Si (×2)": 2, "C to 1 Hf; C to 2 Hf": 1, "C to 2 Hf; C to 2 Hf and 1 Si": 1}, "bonds_to_the_slab_Å": {"C–Hf": "2.09 to 2.72", "C–Si": "1.82 to 2.24"}, "to_the_nearest_other_copy_Å": "2.80 to 3.19", "mean_bader_charge_e": -1.63, "work_function_eV": 4.17, "largest_move_of_a_slab_atom_Å": 0.39, "the_last_copy_is_bonded": "C to 1 Hf and 1 Si; C to 2 Hf and 1 Si", "the_last_copy's_wavenumbers_cm-1": "257 375 443 460 589 728 1049 1318 2980", "structure_Å": "C 3.81 4.09 0.71; C 3.44 2.91 1.30; H 2.97 2.84 2.29; C 11.36 0.86 0.64; C 10.18 1.25 1.21; H 9.86 0.98 2.23; C 0.78 3.73 1.04; C -0.08 4.00 1.91; H -0.64 4.07 2.83; C 7.57 2.70 1.09; C 6.52 3.44 1.24; H 5.72 3.56 1.96; C 4.99 7.50 0.95; C 3.74 8.00 0.87; H 2.95 8.05 1.63; C 0.22 9.47 0.86; C -1.17 9.06 0.99; H -1.60 8.72 1.95; C 8.91 5.62 0.69; C 7.74 6.05 1.26; H 7.44 5.81 2.29"}}, {"copies": 8, "per_nm²": 7.5, "each_further_copy_eV": {"rev-vdW-DF2": 3.67, "r²SCAN+rVV10": 3.96, "optB88-vdW": 3.75, "RPBE": 4.75, "range": "1.08 eV, 27% of their mean size (0.29 eV without RPBE)", "signs": "agree"}, "mean_of_all_copies_eV": {"rev-vdW-DF2": 3.22, "r²SCAN+rVV10": 3.55, "optB88-vdW": 3.23, "RPBE": 4.03}, "in_rev-vdW-DF2": {"copies_by_their_bonds": {"C to 1 Hf and 1 Si; C to 2 Hf and 1 Si": 4, "C to 2 Hf; C to 2 Hf and 1 Si": 4}, "bonds_to_the_slab_Å": {"C–Hf": "2.10 to 2.62", "C–Si": "1.82 to 2.12"}, "to_the_nearest_other_copy_Å": "2.74 to 2.76", "mean_bader_charge_e": -1.59, "work_function_eV": 4.23, "largest_move_of_a_slab_atom_Å": 0.32, "the_last_copy_is_bonded": "C to 2 Hf; C to 2 Hf and 1 Si", "the_last_copy's_wavenumbers_cm-1": "220 277 389 459 504 690 869 1560 3114", "structure_Å": "C 1.41 8.75 0.65; C 1.10 7.54 1.22; H 0.71 7.42 2.24; C 8.88 5.37 0.65; C 7.72 5.81 1.22; H 7.40 5.57 2.24; C 5.18 7.31 1.06; C 4.08 8.02 1.10; H 3.27 8.16 1.82; C 7.56 2.66 1.06; C 6.46 3.36 1.10; H 5.66 3.50 1.82; C 11.27 0.71 0.65; C 10.11 1.15 1.22; H 9.78 0.91 2.24; C 3.80 4.09 0.65; C 3.48 2.88 1.22; H 3.10 2.76 2.24; C 0.82 4.60 1.06; C 0.78 3.29 1.10; H 0.40 2.56 1.82; C 3.21 -0.06 1.06; C 3.16 -1.37 1.10; H 2.79 -2.10 1.82"}}, {"copies": 9, "per_nm²": 8.4, "each_further_copy_eV": {"rev-vdW-DF2": 5.11, "r²SCAN+rVV10": 5.72, "optB88-vdW": 4.83, "RPBE": 5.45, "range": "0.89 eV, 17% of their mean size (0.89 eV without RPBE)", "signs": "agree"}, "mean_of_all_copies_eV": {"rev-vdW-DF2": 3.43, "r²SCAN+rVV10": 3.79, "optB88-vdW": 3.4, "RPBE": 4.18}, "in_rev-vdW-DF2": {"copies_by_their_bonds": {"C to 1 Hf and 1 Si; C to 2 Hf and 1 Si": 4, "C to 1 Hf; C to 2 Hf and 1 Si": 3, "C to 2 Hf; C to 2 Hf and 1 Si": 1, "C to 1 Hf": 1}, "bonds_to_the_slab_Å": {"C–Hf": "2.10 to 2.77", "C–Si": "1.81 to 2.21"}, "to_the_nearest_other_copy_Å": "2.47 to 3.02", "mean_bader_charge_e": -1.36, "work_function_eV": 4.0, "largest_move_of_a_slab_atom_Å": 0.5, "the_last_copy_is_bonded": "C to 1 Hf", "the_last_copy's_wavenumbers_cm-1": "82 114 239 331 353 556 626 1933 3347", "structure_Å": "C 1.70 8.64 0.62; C 1.37 7.45 1.22; H 1.00 7.36 2.26; C 8.84 5.49 0.68; C 7.63 5.89 1.21; H 7.25 5.60 2.20; C 4.82 7.67 0.96; C 4.52 6.76 1.80; H 4.38 6.30 2.76; C -1.30 9.20 1.09; C -1.34 7.92 1.25; H -1.75 7.23 1.98; C 7.13 3.05 0.94; C 6.80 2.13 1.76; H 6.58 1.69 2.72; C 11.05 1.00 0.57; C 9.87 1.36 1.18; H 9.53 1.02 2.17; C 4.07 4.01 0.64; C 3.75 2.82 1.24; H 3.43 2.71 2.29; C 0.85 4.50 1.10; C 1.04 3.23 1.35; H 0.72 2.55 2.13; C 0.91 -0.33 2.17; C 0.62 -0.40 3.36; H 0.39 -0.48 4.41"}}, {"copies": 10, "per_nm²": 9.4, "each_further_copy_eV": {"rev-vdW-DF2": 6.42, "r²SCAN+rVV10": 6.89, "optB88-vdW": 6.4, "RPBE": 7.25, "range": "0.85 eV, 13% of their mean size (0.49 eV without RPBE)", "signs": "agree"}, "mean_of_all_copies_eV": {"rev-vdW-DF2": 3.73, "r²SCAN+rVV10": 4.1, "optB88-vdW": 3.7, "RPBE": 4.49}, "in_rev-vdW-DF2": {"copies_by_their_bonds": {"C to 2 Hf and 1 Si (×2)": 2, "C to 1 Hf": 2, "C to 1 Hf and 1 Si; C to 2 Hf and 1 Si": 2, "C to 2 Hf and 1 Si; C to 3 Hf and 1 Si": 1, "C to 2 Hf; C to 2 Hf and 1 Si": 1, "C to 1 Hf; C to 2 Hf and 1 Si": 1, "C to 1 Hf and 1 Si; C to 2 Hf": 1}, "bonds_to_the_slab_Å": {"C–Hf": "2.12 to 2.74", "C–Si": "1.75 to 2.30"}, "to_the_nearest_other_copy_Å": "2.43 to 2.85", "mean_bader_charge_e": -1.37, "work_function_eV": 4.0, "largest_move_of_a_slab_atom_Å": 0.63, "the_last_copy_is_bonded": "C to 1 Hf and 1 Si; C to 2 Hf", "the_last_copy's_wavenumbers_cm-1": "311 328 424 458 580 702 1006 1468 3009", "structure_Å": "C 0.29 3.12 0.53; C 0.94 4.22 1.05; H 1.21 4.29 2.12; C 6.36 5.65 0.70; C 5.70 4.45 0.85; H 5.68 3.88 1.78; C 3.59 5.90 2.11; C 3.36 5.76 3.31; H 3.18 5.69 4.36; C 6.38 1.72 2.09; C 6.25 2.00 3.28; H 6.14 2.24 4.32; C 2.62 1.66 1.01; C 3.20 2.76 1.37; H 3.66 3.34 2.17; C 3.62 8.37 0.40; C 3.94 9.55 1.09; H 4.30 9.53 2.13; C -1.67 6.81 0.57; C -1.72 8.05 1.13; H -1.26 8.30 2.09; C 8.72 3.95 0.84; C 9.53 3.27 1.65; H 10.01 3.35 2.62; C -4.94 8.82 0.92; C -4.11 8.90 1.88; H -3.77 8.84 2.90; C 1.24 8.49 0.91; C 1.07 7.22 1.29; H 0.59 6.91 2.23"}}], "denser_layers": "The search stopped once further copies bound over 3.5 eV more weakly than a lone one on PET-MAD. Beyond 9 in the cell further copies bind over 3.5 eV more weakly than a lone one in rev-vdW-DF2, so those rows are forced packings. A real layer may saturate well before that.", "lower_structures": ["In rev-vdW-DF2, with 10 in the cell, a start in which two copies came within bonding distance ended 1.60 eV a cell lower, so that layer is at best metastable."], "whether_the_methods_agree_on_further_copies": {"margin_eV": 0.05, "on_each_member's_sign": {"agree": 10, "disagree": 0}, "on_each_pair's_order": {"agree": 38, "disagree": 3, "too_close_to_tell": 4}}, "run_times": ["a search for a fragment's layers with the learned potential PET-MAD (78 atoms): 1,487 s on 16 vCPUs (AMD EPYC).", "anneals by molecular dynamics, and relaxations with a learned potential, and not DFT, 10 runs (51 to 78 atoms): 23 to 159 s each on one shared H100.", "relaxations with a learned potential, and not DFT, 10 runs (51 to 78 atoms): 1 to 3 s each on one shared H100.", "rev-vdW-DF2 relaxation of a slab in our DFT code, 43 runs (48 to 78 atoms): 25 to 828 s each on 16 vCPUs (AMD EPYC, Intel Xeon).", "rev-vdW-DF2 single point on a slab in our DFT code, with a search for lower electronic states, 12 runs (48 to 78 atoms): 25 to 751 s each on 16 vCPUs (AMD EPYC, Intel Xeon).", "r²SCAN+rVV10 single point on a slab in our DFT code, with a search for lower electronic states, 11 runs (48 to 78 atoms): 90 to 291 s each on 16 vCPUs (AMD EPYC, Intel Xeon).", "optB88-vdW single point on a slab in our DFT code, with a search for lower electronic states, 11 runs (48 to 78 atoms): 47 to 156 s each on 16 vCPUs (AMD EPYC, Intel Xeon).", "RPBE single point on a slab in our DFT code, with a search for lower electronic states, 11 runs (48 to 78 atoms): 24 to 104 s each on 16 vCPUs (AMD EPYC, Intel Xeon).", "rev-vdW-DF2 force constants of an adsorbate by finite differences in our DFT code, 10 runs (51 to 78 atoms): 191 to 969 s each on 16 vCPUs (AMD EPYC, Intel Xeon)."]}